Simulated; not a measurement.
{"formula": "Li4Pd3Si", "space_group": "R32", "property": "electric field gradients and quadrupole couplings", "method": {"name": "r²SCAN", "program": "our DFT code", "known_error": "In our tests on 74 crystals, 83 quadrupole couplings of various elements lay typically 10% from the measured ones, and within 25% four times in five, though small ones can be far off."}, "notes": ["The gradients are for atoms at rest. Vzz is the tensor's principal value of largest size. A coupling is the size of eQVzz/h, for the isotope's tabulated quadrupole moment Q (Stone, IAEA, INDC(NDS)-0833, 2021). A site's number counts its element's sites in the structure's order."], "caution": "Some of these results are doubtful; see the notes after them.", "values": {"sites": {"Li1": {"Vzz_1e21_V_per_m2": 0.01}, "Li2": {"Vzz_1e21_V_per_m2": -0.15, "asymmetry": 0.38, "Vzz_axis": "at right angles to c", "isotope": "7Li", "quadrupole_coupling_size_MHz": 0.145, "highest_NQR_line_MHz": 0.074}, "Pd1": {"Vzz_1e21_V_per_m2": -11.7, "asymmetry": 0.19, "isotope": "105Pd", "quadrupole_coupling_size_MHz": 186, "highest_NQR_line_MHz": 55.4}, "Pd2": {"Vzz_1e21_V_per_m2": -10.9, "asymmetry": 0.43, "isotope": "105Pd", "quadrupole_coupling_size_MHz": 174, "highest_NQR_line_MHz": 50.3}, "Si": {"Vzz_1e21_V_per_m2": 1.7, "asymmetry": 0.0}}}, "structure": {"cell": {"a": 6.937, "c": 16.646}, "sites": [["Li", "6c", 0, 0, 0.2262], ["Li", "18f", 0.0193, 0.259, 0.9193], ["Pd", "9d", 0.6049, 0, 0], ["Pd", "9e", 0.7477, 0, 0.5], ["Si", "6c", 0, 0, 0.3969]], "relaxed_in": "r²SCAN", "starting_structure": "a calculated one, made by putting other elements into a structure from the Materials Project or the Crystallography Open Database and relaxing it with the learned potential PET-OMat"}, "ground_state": {"method": "r²SCAN", "program": "our DFT code", "energy_above_hull_meV_per_atom": 0, "magnetic_order": "none"}, "notes_on_the_results": {"notes": ["The gradient at Pd1 and Pd2 is what is left of large parts that cancel. In our repeats of gradients over 0.3 × 10²¹ V/m² that passed our other checks, our DFT code's and VASP's sizes differed by over a quarter at 3 of 36 sites of Pd and 12 of 55 of Pt.", "At Pd1, Pd2 and Si, a coarser mesh of k-points may change the gradient by up to a quarter, or by 0.04 × 10²¹ V/m² where it is small.", "At Li1 the asymmetry comes out as 0.00, with Vzz along c (towards a neighbouring Si), and 7Li's coupling and highest NQR line as 0.012 and 0.006 MHz. Only Vzz is given as a value, and it shows only that the gradient is near zero, since in a metal so small a one may be mostly the k-mesh's noise."]}, "run_times": {"this_property": ["Our DFT code, r²SCAN single point with electric field gradients, 2 runs (16 atoms): 15 s (432 k-points) and 30 s (1,024 k-points) on 16 vCPUs (Intel Xeon)."]}}